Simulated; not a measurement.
{"formula": "Y5GaAl2", "space_group": "I4/mcm", "property": "relaxed structure and formation energy", "method": {"name": "r²SCAN", "program": "dft", "known_error": "On alloys and other crystals with few anions or none in our tests, it missed measured formation enthalpies by 0.05 eV per atom and volumes by 1.5% on average. Its competing phases and elements may have used any of our builds. Put on one zero, their energies agreed within 0.13 meV per atom in nine of ten, but about one magnetic run in fifty ended in another state."}, "notes": ["A learned potential took the relaxation's first steps, and DFT finished it. No distortion of lower symmetry was looked for, except any that an order of spins or orbitals brings, so the crystal may be unstable against one.", "The hull is built from a list of measured and predicted phases of these elements, in the same method. Most of those were relaxed by a learned potential and then loosely by DFT, which in a few left the potential's cell as it was.", "In our tests the cohesive energies of 22 transition metals missed by 0.4 eV per atom on average, and a compound carries its elements' errors in proportion.", "The states at the Fermi level are averaged over about 0.1 eV.", "A label such as Y1 counts that element's sites, in the structure's order.", "The formation energy is relative to hcp Y (ferromagnetic in r²SCAN, unlike the real metal; the moments lower that metal by about 40 meV per Y atom), α-Ga and fcc Al.", "Our list of phases has no other structure of this formula, so none was compared."], "caution": "Some of these results are doubtful; see the notes after them.", "values": {"formation_energy_eV_per_atom": -0.433, "energy_above_hull_meV_per_atom": 26, "cohesive_energy_eV_per_atom": 4.26, "band_gap_eV": 0.0, "states_at_fermi_level_per_eV_per_atom": 0.68, "unenhanced_sommerfeld_coefficient_mJ_per_K2_per_mol_of_atoms": 1.6, "density_g_per_cm3": 4.41, "volume_Å3_per_atom": 26.75, "magnetic_order": "ferromagnetic", "kind_of_order_is_decided_in_this_method": false, "net_moment_μB_per_formula_unit": 1.11, "dimensions_of_bonding": 3, "is_polar": false, "nearest_neighbours_Å": {"Al–Al": 2.65, "Y–Al": 3.09, "Y–Ga": 3.22}, "neighbours": {"Y1": "4 Al at 3.09 Å, 2 Ga at 3.55 Å and 8 Y at 3.57 Å", "Y2": "3 Al (2 at 3.11 and 1 at 3.12 Å), 2 Ga at 3.22 Å and 6 Y at 3.38 to 3.91 Å", "Ga": "10 Y (8 at 3.22 and 2 at 3.55 Å)", "Al": "1 Al at 2.65 Å and 8 Y (2 at 3.09, 4 at 3.11 and 2 at 3.12 Å)"}, "lowest_mixture_of_other_formulas": [{"formula": "Y12GaAl7", "space_group": "I4/mcm", "share_of_atoms": 0.714, "formation_energy_eV_per_atom": -0.438, "structure_is_by_analogy": true}, {"formula": "Y3Ga2", "space_group": "I4/mcm", "share_of_atoms": 0.223, "formation_energy_eV_per_atom": -0.653, "structure_is_from": "the Materials Project"}, {"formula": "Y", "share_of_atoms": 0.062}], "energy_above_that_mixture_meV_per_atom": 26}, "structure": {"cell": {"a": 7.767, "c": 14.192}, "sites": [["Y", "4c", 0, 0, 0], ["Y", "16l", 0.1699, 0.6699, 0.1485], ["Ga", "4a", 0, 0, 0.25], ["Al", "8h", 0.3794, 0.8794, 0]], "relaxed_in": "r²SCAN", "before_relaxation": {"source": "a calculated one from the Alexandria database", "space_group": "I4/mcm", "cell": {"a": 7.741, "c": 14.296}, "sites": [["Y", "4c", 0, 0, 0], ["Y", "16l", 0.1698, 0.6698, 0.1491], ["Ga", "4a", 0, 0, 0.25], ["Al", "8h", 0.379, 0.879, 0]]}}, "notes_on_the_results": {"notes": ["The magnetic order is undecided, since a rougher run with opposed spins, which are slight within the atomic spheres, ended near or below parallel spins and wasn't followed up. DFT often gives a metal weak moments that the real one lacks, so this one's may not be real."]}, "run_times": {"relaxation_and_ground_state": ["The learned potential PET-MAD, first guess at the structure, which DFT may not use (16 atoms): 14 s on 4 vCPUs (Intel Xeon).", "r²SCAN single point, 8 runs (16 atoms): from 10 s (75 k-points, light settings) to 2.0 min (75 k-points, spin-polarised, light settings) on 4 vCPUs (AMD EPYC), summing to 4.8 min.", "r²SCAN single point, 4 runs (16 atoms, spin-polarised): from 13 s to 34 s (both of those: 75 k-points, light settings) on 16 vCPUs (AMD EPYC), summing to 99 s.", "r²SCAN relaxation, 2 runs (16 atoms, 5×5×5 k-mesh): 9 s (3 steps) and 29 s (spin-polarised, 6 steps) on 16 vCPUs.", "r²SCAN single point with band energies (16 atoms, 200 k-points, bands at 70 k-points, spin-polarised): 36 s on 16 vCPUs (AMD EPYC).", "Together these used 66 vCPU-minutes."]}}